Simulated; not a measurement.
{"formula": "VGe2", "space_group": "Fddd", "property": "magnetocrystalline anisotropy and orbital moments", "method": {"name": "r²SCAN with spin–orbit coupling, in the projected form, by second variation, summed by tetrahedra", "program": "dft", "known_error": "On 20 ferromagnetic metals in our tests, given their measured structures and orders, it had the measured easy direction for 16 and the anisotropy constant within a factor of two for 10, but another order can reverse its sign. r²SCAN has no unique form for spins that can tilt. On 60 random magnets with small cells, in the DFT code but with smearing, older PAW data and coarser k-meshes, the spin–orbit part in its multicollinear form, which we trust less, differed from the projected form's by a median of 21%, and had the other sign for 6. In the projected form, second variation came within 10% of self-consistent runs for 56 of the 58 of those that had both."}, "notes": ["The anisotropy field is 2K/M, the magnetic hardness is √(K/μ₀M²), and the bound on the energy product is for a coercivity as large as that field.", "The anisotropy is for 0 K, and includes the dipolar energy. We haven't tested the orbital moments against measurements.", "The remaining notes are on the crystal's structure and ground state.", "r²SCAN can give a metal moments that are too large, or that the real one lacks, and can choose the wrong order."], "caution": "The crystal's structure or ground state is in some doubt; see the notes after the results.", "structure": {"origin_choice": 2, "cell": {"a": 4.842, "b": 8.47, "c": 8.573}, "sites": [["V", "8a", 0.125, 0.125, 0.125], ["Ge", "16f", 0.125, 0.4569, 0.125]], "relaxed_in": "r²SCAN", "starting_structure": "a calculated one from the Alexandria database"}, "values": {"anisotropy_constant_MJ_per_m3": 0.033, "anisotropy_energy_meV_per_magnetic_atom": 0.0091, "easy_axis": "b", "hard_axis": "a", "direction_is_clear_of_the_k_point_error": true, "anisotropy_field_T": 0.39, "magnetic_hardness_parameter": 0.95, "bound_on_the_energy_product_kJ_per_m3": 9, "spin_magnetisation_T": 0.22, "orbital_moments_μB": {"spins along b": {"V": 0.004}, "spins along c": {"V": -0.008}}}, "ground_state": {"method": "r²SCAN", "program": "dft", "energy_above_hull_meV_per_atom": 129, "magnetic_order": "ferromagnetic"}, "notes_on_the_results": {"notes": ["Spin–orbit coupling is added to the collinear state by second variation. In r²SCAN the spin moments within atomic spheres are V 0.84, Ge −0.04 μB.", "The easiest direction is b. Spins along c cost 0.0091 meV per magnetic atom more, and along a, the hardest, 0.0281. The barrier between the first two is K = 0.0330 MJ/m³, to within about 0.0103 from the k-points and how they are summed.", "In meV per magnetic atom, the energy along c less that along b is made of +0.0075 from spin–orbit coupling in second variation with smearing, +0.0018 from removing the smearing and −0.0003 from the dipolar fields between the atoms (without a sample's shape). Half the change in each element's spin–orbit energy is V +0.0217, Ge −0.0134. That splits what two elements cause together equally between them, and would add up to the first part if second order were exact.", "Orbital moments are means over a site's atoms, projected on orthogonalised (Löwdin) atomic orbitals, in second variation, and positive where parallel to the atom's spin.", "The dipolar part is summed over the spin density of the run without spin–orbit coupling. It leaves out each atom's field on itself, taking an atom to be all the points that lie nearest to it. With touching spheres as the atoms, it would be +0.0002 meV per magnetic atom, in place of −0.0003.", "In its projected form, r²SCAN sees the spin density only along the direction that is being tested, so a tilt of the spins away from that direction has no exchange field.", "The finest k-mesh has 4,096 points. The directions' energies are summed on it by tetrahedra, which have no smearing but converge more slowly with the k-mesh. The density, the spin and orbital moments and the elements' shares have a Gaussian smearing of 0.1 eV. The PAW data and the cutoff, of 429 eV, are the defaults of the DFT code.", "The remaining notes are on the crystal's structure and ground state.", "Another structure of this formula, one from the Materials Project in space group P6_222, lies 34 meV per atom below the crystal."]}, "run_times": {"this_property": ["r²SCAN single point (6 atoms, 8×8×8 k-mesh, spin-polarised): 12 s on 4 vCPUs (Intel Xeon).", "NumPy and SciPy, dipolar sum over the spin density: 2 s on 4 vCPUs (Intel Xeon).", "r²SCAN single point with force-theorem magnetic anisotropy, continued from the converged state (6 atoms, 8×8×8 k-mesh, 16×16×16 k-mesh for the non-self-consistent bands, spin-polarised): 96 s on 4 vCPUs (Intel Xeon).", "Together these used 7.3 vCPU-minutes."]}}